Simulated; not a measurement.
{"formula": "Sn2P2Se6", "space_group": "P2_1/c", "property": "self-trapping of a carrier as a small polaron", "of": {"carrier": "electron"}, "method": {"name": "r²SCAN+rVV10 supercell at one k-point, searched from several distortions in PBEsol, with the carrier's self-interaction avoided by taking its energy from an orbital of the distorted, neutral cell and its forces from a run with a twentieth of it, and corrected for the cell's size", "program": "VASP 6.6.1, with our DFT code for the permittivities, and pydefect 0.10.1 for the correction", "known_error": "In 34 cases in oxides and halides, of which only three were free holes, it agreed with measurement on whether a carrier traps itself."}, "notes": ["A starting distortion around a single atom was calculated for Sn and P, and for no other element.", "The values leave out spin–orbit coupling.", "The remaining notes are on the crystal's structure and ground state.", "The gap in r²SCAN+rVV10 is typically 20 to 30% too narrow, by our tests."], "caution": "Some of these results are doubtful; see the notes after them.", "values": {"trapping_energy_eV": 0.0}, "structure": {"cell": {"a": 6.852, "b": 7.673, "c": 11.909, "beta": 124.36}, "sites": [["Sn", "4e", 0.2482, 0.128, 0.2891], ["P", "4e", 0.1224, 0.6062, 0.0673], ["Se", "4e", 0.1048, 0.1881, 0.9412], ["Se", "4e", 0.2912, 0.6985, 0.9646], ["Se", "4e", 0.3783, 0.0065, 0.7669]], "relaxed_in": "r²SCAN+rVV10", "starting_structure": "a measured one from the Crystallography Open Database"}, "ground_state": {"method": "r²SCAN+rVV10", "program": "our DFT code", "energy_above_hull_meV_per_atom": 12, "magnetic_order": "none"}, "notes_on_the_results": {"notes": ["The supercell has 60 atoms, and its images lie 10.3 Å apart. In that cell, at one mean-value k-point, away from Γ, VASP relaxed five starting distortions with PBEsol, and then with r²SCAN+rVV10 the lowest that stayed localised and the likeliest that didn't. In r²SCAN+rVV10, at that k-point, the undistorted cell's lowest empty orbital is 47% on Sn, 36% on Se and 17% on P, counting only what lies within spheres about the atoms, which would miss much of it if it is s-like. The electron's level is the energy of the lowest empty orbital of the distorted, neutral cell.", "A localised electron is only metastable, and costs 0.23 eV more than a free one at the conduction-band bottom. So the trapping energy is given as 0. Its level lies 0.51 eV below that edge, and the distortion costs 0.74 eV.", "24% of its orbital is on one Se, with 20% on one P and 25% in all on two more Se nearby. The first Se's bond to P, of 2.22 Å, lengthens by 0.21 Å, and its bond to Sn, of 2.95 Å, shortens by 0.08 Å. The Se moves 0.25 Å relative to those neighbours.", "These energies already include pydefect's correction for the cell's small size, mostly for the ions' polarisation beyond it. It lowers the electron's energy by 0.12 eV and deepens its level by 0.24 eV, but those parts depend on the supercell, and only the totals belong to the crystal. The correction uses a high-frequency permittivity of 9.4 to 10.6 by axis, and a static permittivity of 29 to 60 by axis.", "Another form of this crystal is 2 meV per atom lower, so this one may be unstable to a distortion that this supercell can't hold."]}, "run_times": {"this_property": ["Our DFT code, r²SCAN single point (20 atoms, 24 k-points): 20 s on 4 vCPUs (AMD EPYC).", "Our DFT code, r²SCAN single point (20 atoms, 72 k-points): 13 s on 16 vCPUs (AMD EPYC).", "Our DFT code, r²SCAN single point with band energies, 3 runs (20 atoms, 24 k-points): from 14 s (bands at 44 k-points) to 22 s (bands at 71 k-points) on 16 vCPUs (AMD EPYC), summing to 52 s.", "Our DFT code, r²SCAN DFPT Γ-point phonons, permittivity and Born charges with their ground state (20 atoms, 36 k-points, further k-points of its own for the field's response): 3.4 min on 16 vCPUs (AMD EPYC).", "Our DFT code, r²SCAN DFPT Γ-point phonons with their ground state (20 atoms, 120 k-points): 3.2 min on 16 vCPUs (AMD EPYC).", "pydefect, finite-size charge corrections, 4 runs: 3 to 5 s each on 4 vCPUs (AMD EPYC), summing to 15 s."]}}